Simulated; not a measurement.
{"film": "amorphous In–Zn oxide (In:Zn = 1:5)", "defect": "one added H", "method": "Plane-wave PAW DFT in VASP 6.6.1, with the potentials In_d, Ga_d_GW, Zn, O and H, at 450 eV, in a periodic amorphous cell of about 72 metal atoms, made self-consistent at the one k-point (¼, ¼, ¼). Each run begins with a rough one in PBEsol, which in a charged cell gives a BRMIX warning, as it starts from neutral atoms. Every run is a single point at a structure that r²SCAN relaxed in our DFT code, in a cell that a learned potential had quenched. A defect's structure is a minimum from a search about one site. It needn't be the lowest there, nor its charge the stable one. The cell has one defect for about 100 O, and a uniform background cancels any charge. Its O are matched to the perfect film's by the least movement, which also names any vacant site, and a distance from the defect is from the nearest of that site and its H. r²SCAN and LAK are meta-GGAs, and HSE06 is a screened hybrid. A quadrupole coupling, as NMR sees it, is C_Q = eQV_zz/h, where V_zz is the largest principal value in size of the electric field gradient at the nucleus, with the atoms at rest and no spin. η is that tensor's asymmetry, from 0 to 1, and near 1 the sign of C_Q means little. Q is 2.85783 for ²H, −25.58 for ¹⁷O, 772 for ¹¹⁵In, 107 for ⁷¹Ga and 122 for ⁶⁷Zn, in mb (Pyykkö, Mol. Phys. 116, 1328, 2018), the last good to 8%. The cores are frozen, so their polarisation is left out. The atoms described are any H, any hydroxyl's O, the nearest metal to any H on metal and, where electrons are trapped, the nearby metal or pair of metals whose spheres gain most s electrons in r²SCAN. Beside an H, those must also match the metals that hold the electrons in our DFT code. If that leaves no O or no metal, the most changed one is added, which is that within 4 Å whose 1s level the defect moves most, up or down. In, Ga and Zn count as bonded to O within 2.65, 2.35 and 2.5 Å, and to H within 2.45, 2.2 and 2.25, and H to O within 1.3.", "film's_making": "The film is modelled by 6 cubic, periodic and stoichiometric cells of 150 atoms, with no surface and no hydrogen of their own. A learned potential cooled each from a melt, at 30 K/ps from 1,900 to 700 K, at no pressure. Most compositions were cooled more slowly, but those like this one then tend to crystallise. 2 more of this film's cells were dropped for beginning to crystallise. r²SCAN relaxed the cells to zero pressure, though a cube keeps a shear stress of about 1 GPa, and aged them: it put a vacancy (neutral, and +2) or a proton at each O, or a hydride beside each metal atom, relaxed, undid that and relaxed again, and kept any form that was over 0.04 eV lower with no O–O or metal–metal bond. A wider search can still find lower ones. A sputtered or ALD film isn't made so, and its structure may differ.", "known_errors": "Against PySCF's r²SCAN with all electrons in 11 small molecules, the gradients at In, Ga and Zn were on average 10 to 12% too small with the usual potentials, and 2 to 4% with semicore ones, which free the next s and p shells. With either they were about 4% too small at O, and 3% too large at H. In four cells of amorphous InGaZnO₄, semicore potentials raised In's by 10%, Ga's by 9% and Zn's by 4%. No value here is corrected for that. In five defects' cells with the usual potentials, a cutoff of 600 eV or four k-points moved an element's in r²SCAN by under 1% on average. No larger cell was tried, and no second code has repeated a film.", "lab_check": "Against seven measured couplings of Zn, Ga and O in crystalline oxides and hydroxides, r²SCAN's median miss was 20%, which misses our bar of 15%, LAK's 20% and HSE06's 18%. r²SCAN's were 20 to 26% too small at three Ga, 43% at the one Zn, and up to 17% too large at three O. With semicore potentials, which we tried afterwards, its median miss was 18%. We found none at In or H, or in a film.", "series": "Quadrupole couplings: added H atoms in amorphous In–Zn oxide (In:Zn = 1:5)", "cell": {"name": "cell 2, site 101, from a later search", "atoms_with_no_defect": "In12 Zn60 O78", "side_Å": 12.24, "film's_density_g/cm³": 5.92}, "charge": "−1", "hydrogen_is": "H on metal", "atoms_within_4_Å_of_the_defect_or_described_below,_by_their_numbers_in_this_cell,_xyz_in_Å": "H 150: 0.00 0.00 0.00; Zn 48: -1.55 -0.35 -0.48; Zn 59: -0.45 1.21 1.08; O 108: -1.26 -2.16 0.51; O 126: 1.41 1.73 1.32; Zn 46: 0.69 -2.42 0.68; In 10: 2.35 1.09 -0.44; O 75: 1.38 0.63 -2.16; O 81: -1.47 2.41 -0.02; O 134: -1.29 -1.11 -2.27; O 91: 1.39 -2.45 -1.13; O 142: -1.41 0.55 2.65; In 1: 0.83 -1.28 -2.87; O 72: -3.32 -0.11 0.28; O 133: 1.31 -1.90 2.48; Zn 55: 0.24 -0.51 3.46; O 131: 3.55 -0.58 -0.05; Zn 17: -1.86 -2.79 -1.32; Zn 53: -0.29 3.53 -0.94; Zn 51: 0.53 1.91 -3.35; Zn 37: 3.21 -1.35 1.75; In 7: -1.94 -2.48 2.44", "about_this_form": ["This form came from a search for H on metal, which usually isn't the lowest at this charge: in r²SCAN a hydroxyl beside a metal–metal bond is often lower."], "nuclei": [{"nucleus": "²H of atom 150", "is": "an H on metal", "neighbours_(and_how_many_O_each_metal_has)": "Zn at 1.66 Å (3 O), Zn at 1.68 Å (3 O); nearest O at 2.56 and 2.59 Å", "C_Q_MHz": {"r²SCAN": -0.045, "LAK": -0.046, "HSE06": -0.046}, "η": {"r²SCAN": 0.53, "LAK": 0.53, "HSE06": 0.51}}, {"nucleus": "¹⁷O of atom 72", "is": "the most changed O within 4 Å", "neighbours_(and_how_many_O_each_metal_has)": "Zn at 1.94 Å (3 O), Zn at 2.01 Å (4 O), Zn at 2.01 Å (5 O), Zn at 2.04 Å (4 O)", "from_the_defect_Å": 3.33, "in_the_perfect_film": "Zn at 1.97 Å (4 O), Zn at 1.97 Å (4 O), Zn at 2.01 Å (5 O), Zn at 2.02 Å (4 O)", "moved_from_there_Å": 0.12, "in_the_perfect_film_in_r²SCAN": {"C_Q_MHz": 2.92, "η": 0.69}, "C_Q_MHz": {"r²SCAN": 2.61, "LAK": 2.49, "HSE06": 2.69}, "η": {"r²SCAN": 0.52, "LAK": 0.54, "HSE06": 0.51}}, {"nucleus": "⁶⁷Zn of atom 48", "is": "the nearest metal to an H on metal", "neighbours": "O at 1.94, 1.97 and 2.09 Å; H at 1.66 Å; nearest metal Zn at 2.46 Å", "from_the_defect_Å": 1.66, "in_the_perfect_film": "O at 1.91, 1.98, 2.02 and 2.07 Å; nearest metal Zn at 2.66 Å", "moved_from_there_Å": 0.17, "in_the_perfect_film_in_r²SCAN": {"C_Q_MHz": 24.7, "η": 0.66}, "C_Q_MHz": {"r²SCAN": 21.7, "LAK": 22.4, "HSE06": 22.6}, "η": {"r²SCAN": 0.57, "LAK": 0.58, "HSE06": 0.59}}], "other_atoms_within_4_Å": {"columns": "the atom (and its neighbours), its distance from the defect in Å, C_Q in MHz in the perfect film in r²SCAN, the same here in r²SCAN, LAK and HSE06, and η here in r²SCAN", "rows": ["Zn 59 (3 O and 1 H, was 4 O) 1.68 -16.5 10.3 10.4 10.2 0.36", "O 108 (InZn3) 2.56 -2.97 -3.87 -3.68 -4.05 0.96", "O 126 (InZn3) 2.59 -3.21 -2.75 -2.62 -2.93 0.81", "Zn 46 (4 O) 2.61 19.9 18.5 18.9 18.8 0.75", "In 10 (4 O, was 5 O) 2.63 116 147 147 154 0.96", "O 75 (In2Zn) 2.64 -4.52 -4.78 -4.49 -5.03 0.99", "O 81 (Zn4) 2.82 2.89 -1.66 -1.58 -1.71 0.45", "O 134 (In2Zn2) 2.84 -2.36 -2.41 -2.21 -2.59 0.63", "O 91 (InZn3) 3.03 1.57 1.69 1.64 1.74 0.58", "O 142 (Zn4) 3.06 2.41 -2.52 -2.46 -2.57 0.85", "In 1 (6 O) 3.25 146 133 132 139 0.56", "O 133 (InZn3) 3.39 -2.55 -1.89 -1.91 -2.01 0.79", "Zn 55 (4 O, was 5 O) 3.50 -9.2 19.2 19.5 19.3 0.88", "O 131 (InZn3) 3.60 2.19 2.65 2.50 2.82 0.68", "Zn 17 (4 O) 3.60 14.9 -14.8 -15.0 -15.2 0.98", "Zn 53 (4 O) 3.67 26.0 -22.7 -22.9 -24.0 0.60", "Zn 51 (4 O, was 5 O) 3.90 9.4 -14.4 -14.7 -15.0 0.78", "Zn 37 (4 O) 3.90 21.2 20.8 21.2 21.0 0.65", "In 7 (5 O) 3.99 174 181 180 191 0.32"]}, "run_times": ["r²SCAN ground state, with core levels and field gradients, in VASP, 2 runs (150 to 151 atoms): 379 to 463 s each on 16 vCPUs (Intel Xeon).", "LAK ground state, with core levels and field gradients, in VASP (151 atoms): 415 s on 16 vCPUs (Intel Xeon).", "HSE06 ground state, with core levels and field gradients, in VASP (151 atoms): 4,200 s on 16 vCPUs (AMD EPYC)."]}